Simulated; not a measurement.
{"kind": "a ferroelectric domain wall in a random alloy", "material": "Al₀.₉₂₆Ca₀.₀₃₇Hf₀.₀₃₇N", "phase": "wurtzite (P6₃mc), whose non-polar parent has flat hexagonal layers. That phase is assumed, and needn't be the stable one, nor switch in practice", "condition": "on its own relaxed lattice", "wall": "180° wall on (10-10), the zigzag inversion boundary IDB*", "method": "Plane-wave PAW DFT at 0 K, with no applied field and no zero-point energy, in the DFT code, whose builds are named with the runs below. The main method is r²SCAN+rVV10, on whose forces the structures were relaxed. The periodic cell has 216 sites and two walls, and is 25 Å long. It holds one random arrangement (number 1), with the guests spread evenly over the planes, and its lattice is the single domain's, relaxed in the host's shape. The wall's energy is the mean of four walls, from two cells in which the domains have changed places, so that the alloy's local preference for either domain cancels. One wall was then put at four places, 2.7 Å apart, which climbing elastic bands join, with the wall held flat, so that all the rows of atoms in one plane reverse together. A wall that moves row by row meets lower barriers. The learned potential PET-MAD proposed starts and steps. It relaxed 6 shaken copies of each single domain, 11 of each place of the wall and several starting paths for each band, and DFT tried the lowest. A copy of a single domain in which a row had reversed wasn't counted, though in a rich alloy one can be lower. The values in r²SCAN, PBEsol, LDA and HSE06 are single points on the main method's structures, stretched as each one's lattice of the pure host is, which tend to agree better than separate relaxations would. In a rich alloy the pure host's stretch leaves the other methods under stress. The DFT code's energies are on a shifted 2×2×1 k-mesh, at a cutoff of 540 eV (510 in HSE06). Its search for lower electronic states was on for each of those points, which were closed shells, without spin.", "numerical_checks": "One arrangement in a small cell is only a sample. Along one series of AlScN the wall's energy strayed from a smooth trend by up to about 20%. Barriers hold only for the cell that is named, since in AlN eight lone defects' effects on one changed by 100% of their mean size, on average, in a cell of twice the area.", "series": ["The 180° wall on (10-10), the zigzag inversion boundary IDB*, in AlN alloyed with Ca and Hf in the ratio 1:1, in arrangement 1, changing the share of its Al that is replaced", "The 180° wall on (10-10), the zigzag inversion boundary IDB*, in AlN with about 8% of its Al replaced, in arrangement 1, changing the guests"], "lab_check": "No measured barrier or binding energy was found, nor any directly measured wall energy, so those are unchecked. The main method met five of six marks on walls' structure and gap, which were set beforehand. At GaN's (10-10) wall one domain's Ga layers lie 7.5 pm along c from the other's N layers, against a measured 8 ± 1 (7% less), and the wall expands by 4.7 pm, against 0 ± 4, which is the miss (1.7% of the planes' spacing; Labat et al., doi:10.1021/acsnano.5b03857). That plane is lower than (11-20), as is seen. The gap there is unchanged within 0.4%, where luminescence suggests a fall of 0.55% (arXiv:1607.04036). That met its mark only barely, so small changes of a gap shouldn't be trusted. In GaN with 31% Sc, the steps between facing columns are 2% larger for the metals, and 15% smaller for N, than those imaged in a film that its authors modelled at that share (arXiv:2312.08645).", "wall_energy_mJ_per_m2": {"r²SCAN+rVV10": 215, "r²SCAN": 204, "PBEsol": 210, "LDA": 221, "HSE06": 205}, "mean_barrier_of_the_three_steps_in_both_directions_mJ_per_m2": {"r²SCAN+rVV10": 488, "r²SCAN": 487, "PBEsol": 446, "LDA": 468, "HSE06": 484}, "agreement": "The methods agree on the sign of the wall's energy, and span 8% of the largest value. The methods agree on the sign of the mean barrier to one step of the wall, and span 9% of the largest value.", "frame": "The wall lies in the xy plane, with the domain A above it and B below, and a step moves it upwards, so that B grows. From the non-polar parent, A's cations are shifted against its anions towards +x, and B's towards −x, and at a 90° wall both towards +z as well. A row is a line of atoms along x.", "steps": [{"band": 1, "cations_in_the_rows_that_reverse": {"Al": 12}, "barrier_upwards_and_downwards_eV": {"r²SCAN+rVV10": [2.89, 3.065], "r²SCAN": [2.889, 3.063], "PBEsol": [2.674, 2.84], "LDA": [2.777, 2.945], "HSE06": [2.861, 3.04]}}, {"band": 2, "cations_in_the_rows_that_reverse": {"Al": 11, "Hf": 1}, "barrier_upwards_and_downwards_eV": {"r²SCAN+rVV10": [2.79, 2.731], "r²SCAN": [2.787, 2.725], "PBEsol": [2.558, 2.507], "LDA": [2.654, 2.606], "HSE06": [2.75, 2.704]}}, {"band": 3, "cations_in_the_rows_that_reverse": {"Al": 11, "Ca": 1}, "barrier_upwards_and_downwards_eV": {"r²SCAN+rVV10": [2.841, 2.967], "r²SCAN": [2.855, 2.978], "PBEsol": [2.595, 2.716], "LDA": [2.657, 2.782], "HSE06": [2.837, 2.939]}}], "in_r²SCAN+rVV10": {"lattice_Å": {"a": 3.147, "c": 5.011}, "shift_between_the_domains_as_a_share_of_the_pure_host's": 0.995, "wall's_area_in_the_cell_Å2": 94.6, "pure_host's_wall_energy_mJ_per_m2": 257, "bonds_and_charges": {"about": "An ion's neighbours are the counter-ions within 1.27 times the mean of its three shortest bonds.", "in_a_single_domain": {"Al": {"ions_by_number_of_neighbours": {"4": 100}, "shortest_mean_longest_bond_Å": [1.815, 1.898, 1.981], "least_and_most_Bader_charge": [2.49, 2.5]}, "N": {"least_and_most_Bader_charge": [-2.5, -2.12]}, "Ca": {"ions_by_number_of_neighbours": {"4": 4}, "shortest_mean_longest_bond_Å": [2.171, 2.217, 2.262], "least_and_most_Bader_charge": [1.41, 1.42]}, "Hf": {"ions_by_number_of_neighbours": {"4": 4}, "shortest_mean_longest_bond_Å": [1.966, 2.032, 2.067], "least_and_most_Bader_charge": [2.31, 2.34]}}, "within_2.9_Å_of_the_walls": {"Al": {"ions_by_number_of_neighbours": {"4": 45}, "shortest_mean_longest_bond_Å": [1.804, 1.892, 2.043], "least_and_most_Bader_charge": [2.49, 2.51]}, "N": {"least_and_most_Bader_charge": [-2.51, -2.27]}, "Ca": {"ions_by_number_of_neighbours": {"4": 1}, "shortest_mean_longest_bond_Å": [2.191, 2.237, 2.349], "least_and_most_Bader_charge": [1.42, 1.42]}, "Hf": {"ions_by_number_of_neighbours": {"4": 2}, "shortest_mean_longest_bond_Å": [2.012, 2.03, 2.082], "least_and_most_Bader_charge": [2.34, 2.35]}}}}, "gap_on_the_k-mesh,_which_misses_Γ,_in_a_single_domain_and_with_the_walls_eV": {"r²SCAN+rVV10": [4.32, 4.01], "HSE06": [5.22, 4.91]}, "structure_in_r²SCAN+rVV10": {"about": "The atoms within 2.9 Å of the plane where the domains were joined, in Å.", "cell": [[10.021, 0.0, 0.0], [0.0, 9.442, 0.0], [0.078, 1.569, 24.584]], "atoms": ["Al -0.386 6.278 -1.807", "N 2.735 6.283 -1.839", "Al -0.393 0.003 -1.801", "N 2.727 -0.006 -1.766", "Al -0.386 3.165 -1.808", "N 2.743 3.169 -1.810", "Al 4.657 6.255 -1.789", "N 7.761 6.289 -1.809", "Al 4.661 0.033 -1.764", "N 7.759 0.000 -1.805", "Al 4.649 3.154 -1.802", "N 7.741 3.155 -1.862", "Al 2.118 7.827 -0.994", "N 0.201 7.864 -0.960", "Al 2.118 1.611 -0.996", "N 0.200 1.584 -0.959", "Al 2.157 4.728 -0.941", "N 0.228 4.719 -0.933", "Al 7.175 7.864 -0.969", "N 5.241 7.862 -0.934", "Al 7.158 1.587 -0.997", "N 5.227 1.605 -0.897", "Al 7.135 4.714 -0.988", "N 5.209 4.697 -0.897", "Al 0.257 7.826 0.926", "N 2.199 7.738 0.891", "Al 0.264 1.623 0.921", "N 2.206 1.708 0.885", "Al 0.324 4.721 0.956", "N 2.251 4.717 0.950", "Al 5.406 7.837 0.942", "N 7.327 7.867 0.941", "Al 5.422 1.617 0.949", "N 7.340 1.604 0.880", "Al 5.368 4.711 0.961", "N 7.290 4.693 0.877", "Hf 2.794 9.447 1.782", "N -0.179 9.449 1.823", "Al 2.865 3.199 1.825", "N -0.262 3.162 1.834", "Al 2.866 6.240 1.809", "N -0.260 6.280 1.839", "Al 7.882 9.485 1.778", "N 4.829 9.452 1.782", "Al 7.865 3.167 1.798", "N 4.766 3.139 1.836", "Al 7.853 6.232 1.780", "N 4.743 6.295 1.788"]}, "run_times": ["r²SCAN+rVV10 relaxation of the unit cell, with starts or steps proposed by the learned potential PET-MAD, and its Berry phases (4 atoms): 26 s on 8 vCPUs (AMD EPYC).", "r²SCAN+rVV10 relaxations and elastic bands of a clean wall in the DFT code, with starts or steps proposed by the learned potential PET-MAD (36 atoms): 259 s on 8 vCPUs (AMD EPYC).", "r²SCAN+rVV10 single points, with a search for lower electronic states (36 atoms): 39 s on 8 vCPUs (AMD EPYC).", "r²SCAN+rVV10 relaxations of the alloy's two single domains, in the DFT code, with starts or steps proposed by the learned potential PET-MAD (216 atoms): 264 s on 16 vCPUs (AMD EPYC).", "r²SCAN+rVV10 relaxations of the alloy with the wall at one place, in the DFT code, with starts or steps proposed by the learned potential PET-MAD, 5 runs (216 atoms): 153 to 203 s each on 16 vCPUs (AMD EPYC, Intel Xeon).", "r²SCAN+rVV10 elastic bands of one step of the wall, in the DFT code, with starts or steps proposed by the learned potential PET-MAD, 3 runs (216 atoms): 1,105 to 1,442 s each on 16 vCPUs (AMD EPYC, Intel Xeon).", "r²SCAN+rVV10 single points, with a search for lower electronic states (216 atoms): 2,970 s on 16 vCPUs (Intel Xeon).", "r²SCAN relaxation of the unit cell, with starts or steps proposed by the learned potential PET-MAD, and its Berry phases (4 atoms): 22 s on 8 vCPUs (AMD EPYC).", "r²SCAN single points, with a search for lower electronic states (216 atoms): 897 s on 16 vCPUs (AMD EPYC).", "PBEsol relaxation of the unit cell, with starts or steps proposed by the learned potential PET-MAD, and its Berry phases (4 atoms): 20 s on 8 vCPUs (AMD EPYC).", "PBEsol single points, with a search for lower electronic states (216 atoms): 419 s on 16 vCPUs (Intel Xeon).", "LDA relaxation of the unit cell, with starts or steps proposed by the learned potential PET-MAD, and its Berry phases (4 atoms): 17 s on 8 vCPUs (AMD EPYC).", "LDA single points, with a search for lower electronic states (216 atoms): 251 s on 16 vCPUs (Intel Xeon).", "HSE06 relaxation of the unit cell, with starts or steps proposed by the learned potential PET-MAD (4 atoms): 19 s on 8 vCPUs (AMD EPYC).", "HSE06 single points, with a search for lower electronic states (216 atoms): 7,276 s on 16 vCPUs (AMD EPYC)."]}